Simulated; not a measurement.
{"step": "CCHCHC* → CCHCC* + H*", "face": "W(110)", "about": "Part of a network of reactions for the thermal atomic layer deposition of W on itself. The slab was cut from the crystal at rev-vdW-DF2's lattice (a = 3.172 Å), and is 6.7 Å thick, with its lowest 50% of atoms held. In rev-vdW-DF2's tests of this slab with Cl, CO and an adatom, a finer k-mesh than the energies' moved an energy of adsorption by up to 0.04 eV (2.1%), a wider cell (where the site was the same) by 0.010 eV (0.5%), and more held layers by 0.02 eV (0.8%), where the percentages are of those energies' mean size.", "method": "Plane-wave PAW DFT in our DFT code. rev-vdW-DF2 made the structures and vibrations, from starts that learned potentials proposed, and r²SCAN+rVV10, optB88-vdW and RPBE are single points on those structures. optB88-vdW is close kin to rev-vdW-DF2, so their agreement shows little, and RPBE has no dispersion, so it binds large fragments too weakly. A star marks what is adsorbed. Each fragment is alone in its cell on a clean face, where a film that grows is crowded and rough. Energies are electronic, with no zero-point energy unless they say so. The slab is W64, with its lowest 32 atoms held, in a cell of 1.14 nm² by 22.5 Å, with a dipole correction. Its k-mesh is 3×3 for structures and 3×3 for energies, which are extrapolated from a Gaussian smearing of 0.2 eV. Each energy had a search for lower electronic states. rev-vdW-DF2's also tested for a magnet, and the other methods have spin only where it found one. Wavenumbers are with the slab held still, so by the reduced mass the stretch of a bond to one of its atoms is too low, by up to about half where that atom is much the lighter. Reactants and products are each at their lowest found, and apart, from runs that aren't among those timed here. Atoms count as bonded within 1.22 times the sum of their covalent radii plus 0.1 Å, and hollows of different stacking aren't told apart.", "search": "The learned potential PET-MAD began 18 scans and 40 guesses with the bonds half made, and refined the lowest, which it also tried at 24 other places. Another learned potential climbed from 32 copies of the lowest tops. DFT tried 3 of the lowest paths, and a lower one may exist. Moves between sites and conformers are taken to be faster than the step. One calculator jumped between all these structures, which is the likely cause of any warning on its trajectory's energy.", "known_errors": ["Against 15 barriers of small molecules on Ru, Rh, Ir and NiAl, derived from measurements (three are those of functionals that match molecular beams, one of them RPBE), the mean absolute error was 0.41 eV (46% of the mean size) in rev-vdW-DF2, 0.50 (55%) in r²SCAN+rVV10, 0.35 (39%) in optB88-vdW and 0.16 (18%) in RPBE. On average rev-vdW-DF2 put the 7 from the gas 0.56 eV (77%) too low, the 5 splittings on the surface 0.29 eV (31%) too low and the 3 recombinations 0.28 eV (22%) too high. In rev-vdW-DF2, 29 differences between them of over 0.2 eV (0.87 on average) were 58% off, and 86% had the right sign. So rev-vdW-DF2 missed our pass mark (0.2 eV and 25%, with differences under 50% off and 85% right in sign). RPBE met it. Trends between faces are barely tested. No measured case had a halogen, a precursor or a large ligand, or was on Mo or a silicide.", "A random 162 steps were searched again on PET-MAD alone, about three times as hard and from another seed. In rev-vdW-DF2 its top was over 0.1 eV lower (about 14% of a typical barrier) in 24, and that much higher in 11. Only 10 of the lower ones were converged saddles that lead to the products, and those were at most 0.5 eV lower.", "As a test of the program alone, VASP made r²SCAN+rVV10 single points on the same structures for 1099 steps of smaller fragments without spin. Its barriers differed from our DFT code's by a mean 0.004 eV (0.6% of their mean size), and by at most 0.03."], "outcome": "The top is a saddle that was converged on DFT's forces, with a negative curvature along its mode. DFT relaxations from its two sides gave the structures before and after it. Those could stop at 0.05 eV/Å, so either may be a shelf and no true minimum.", "top_above_the_reactants_eV": {"rev-vdW-DF2": 0.98, "r²SCAN+rVV10": 1.03, "optB88-vdW": 1.07, "RPBE": 1.08, "range": "0.10 eV, 10% of their mean size (0.09 eV without RPBE)"}, "reaction_energy_eV": {"rev-vdW-DF2": -0.03, "r²SCAN+rVV10": -0.11, "optB88-vdW": 0.05, "RPBE": 0.05, "range": "0.16 eV, of values near zero (0.16 eV without RPBE)", "signs": "differ"}, "rates": {"about": "By transition-state theory, at kT/h over the highest in free energy of the top and the two sides, with no tunnelling, diffusion or count of equivalent paths. Where two fragments meet, a constant is per site, and is to be multiplied by both coverages. The adsorbate's atoms vibrate harmonically on a rigid slab, with imaginary modes and those under 50 cm⁻¹ raised to that, which understates the entropy of what is loosely bound.", "°C": [200, 300, 400], "forward": {"rev-vdW-DF2_zero_point_change_to_the_top_eV": -0.14, "rev-vdW-DF2_prefactor_over_the_top_at_300_°C_per_s": "4.7e+12", "log10_rate_constant_per_s": {"rev-vdW-DF2": [3.6, 5.2, 6.4], "r²SCAN+rVV10": [3.1, 4.8, 6.0], "optB88-vdW": [2.7, 4.5, 5.7], "RPBE": [2.6, 4.4, 5.6], "range": [1.0, 0.8, 0.8], "range_without_RPBE": [0.9, 0.7, 0.7]}}, "backward": {"rev-vdW-DF2_zero_point_change_to_the_top_eV": 0.0, "rev-vdW-DF2_prefactor_over_the_top_at_300_°C_per_s": "6.1e+12", "log10_rate_constant_per_s": {"rev-vdW-DF2": [2.0, 3.9, 5.2], "r²SCAN+rVV10": [0.6, 2.8, 4.3], "optB88-vdW": [1.9, 3.8, 5.2], "RPBE": [1.7, 3.6, 5.0], "range": [1.4, 1.1, 0.9], "range_without_RPBE": [1.4, 1.1, 0.9]}}}, "in_rev-vdW-DF2": {"apart": {"CCHCHC*": "C to 3 W (×2); C to 1 W (×2)", "CCHCC*": "C to 3 W (×3); C to 1 W", "H*": "H to 3 W"}, "along_the_path": {"before": {"eV_against_the_top_on_the_structures_mesh": -0.35, "parting_C2–H3_Å": 1.1, "bonded": "C to 4 W; C to 1 W (×2); C to 3 W"}, "top": {"eV_against_the_top_on_the_structures_mesh": 0.0, "parting_C2–H3_Å": 1.41, "bonded": "C to 3 W (×2); C to 2 W; H to 1 W; C to 1 W"}, "after": {"eV_against_the_top_on_the_structures_mesh": -0.96, "parting_C2–H3_Å": 2.85, "bonded": "C to 3 W (×3); H to 3 W; C to 1 W"}}, "at_the_top": {"bonds_to_the_slab_Å": {"C1–W(s)": [2.14, 2.16, 2.25], "C2–W(s)": [2.15, 2.43], "H3–W(s)": [1.81], "C4–W(s)": [2.24], "C6–W(s)": [2.1, 2.13, 2.21]}, "own_bonds_Å": {"C1–C2": 1.42, "C2–C4": 1.45, "C4–H5": 1.09, "C4–C6": 1.47}, "bader_charge_e": -2.17, "bader_charges_e": {"C1": -0.78, "C2": -0.36, "H3": -0.09, "C4": -0.12, "H5": 0.08, "C6": -0.89}, "work_function_eV": {"clean": 5.02, "with_it": 4.9}, "d_band_centre_of_the_bonded_atoms_when_clean_eV": 0.0, "largest_move_of_a_slab_atom_Å": 0.15, "wavenumbers_cm-1": "696i 273 293 366 423 463 496 529 543 658 754 849 948 1069 1189 1321 1722 3071", "structure_Å": "C1 0.00 0.00 1.39; C2 -1.37 0.11 1.74; H3 -2.13 -1.08 1.64; C4 -2.49 0.92 2.16; H5 -2.42 1.66 2.95; C6 -3.71 0.61 1.41; W(s) -1.33 -1.19 0.02; W(s) 1.38 -1.04 0.13; W(s) 0.50 1.59 0.02; W(s) -2.29 1.56 0.03; W(s) -4.11 -1.01 0.08; W(s) -5.06 1.58 0.12"}}, "run_times": ["a search for a fragment's poses with the learned potential PET-MAD (70 atoms): 406 s on 16 vCPUs (Intel Xeon).", "a search for a step's saddles with the learned potential PET-MAD (70 atoms): 582 s on 16 vCPUs (Intel Xeon).", "rev-vdW-DF2 search for a saddle and its ends in our DFT code, with the learned potential PET-MAD choosing the steps (70 atoms): 2,585 s on 16 vCPUs (Intel Xeon).", "rev-vdW-DF2 relaxation of a slab in our DFT code (64 atoms): 78 s on 16 vCPUs (Intel Xeon).", "rev-vdW-DF2 single point on a slab in our DFT code, with a search for lower electronic states, 3 runs (64 to 70 atoms): 35 to 337 s each on 16 vCPUs (AMD EPYC).", "r²SCAN+rVV10 single point on a slab in our DFT code, with a search for lower electronic states, 2 runs (64 to 70 atoms): 196 to 479 s each on 16 vCPUs (Intel Xeon).", "optB88-vdW single point on a slab in our DFT code, with a search for lower electronic states, 2 runs (64 to 70 atoms): 75 to 100 s each on 16 vCPUs (AMD EPYC, Intel Xeon).", "RPBE single point on a slab in our DFT code, with a search for lower electronic states, 2 runs (64 to 70 atoms): 36 to 37 s each on 16 vCPUs (AMD EPYC).", "searches for saddles and their ends with a learned potential, and not DFT (70 atoms): 16 s on one shared H100.", "rev-vdW-DF2 force constants of an adsorbate by finite differences in our DFT code (70 atoms): 1,098 s on 16 vCPUs (AMD EPYC)."]}